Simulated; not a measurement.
{"formula": "Lu5In3", "space_group": "P6_3/mcm", "property": "relaxed structure and ground state", "method": {"name": "PBE", "program": "dft", "in_general": "The crystal is relaxed with density functional theory in a plane-wave PAW code, using PBE, a GGA functional, with spin. DFT starts from a learned potential's guess (PET-MAD or PET-OMat) where that lies near the starting structure, and from the starting structure too where the guess goes far. A few collinear magnetic orders are tried wherever a moment survives, and the relaxation keeps the starting symmetry unless such an order lowers it. All this is at 0 K, for perfectly ordered crystals, without zero-point energy, spin–orbit coupling, a Hubbard U or long-range dispersion forces."}, "structure": {"cell": {"a": 8.877, "c": 6.393}, "sites": [["Lu", "4d", "1/3", "2/3", 0], ["Lu", "6g", 0.2353, 0, 0.25], ["In", "6g", 0.5983, 0, 0.25]], "relaxed_in": "PBE", "starting_structure": "a calculated one from the Materials Project", "before_relaxation": {"space_group": "P6_3/mcm", "cell": {"a": 8.863, "c": 6.501}, "sites": [["Lu", "4d", "1/3", "2/3", 0], ["Lu", "6g", 0.2491, 0, 0.25], ["In", "6g", 0.6073, 0, 0.25]]}}, "values": {"volume_Å3_per_atom": 27.27, "density_g_per_cm3": 9.28, "formation_energy_eV_per_atom": -0.334, "band_gap_eV": 0.0, "magnetic_order": "none"}, "notes_on_the_results": {"notes": ["Relaxed Lu₅In₃: space group P6_3/mcm, 16 atoms in the primitive cell, 27.27 Å³ per atom, 9.28 g/cm³", "Neighbours: Lu1 has 6 In at 3.14 Å and 8 Lu (2 at 3.20 and 6 at 3.83 Å). Lu2 has 5 In (2 at 3.10, 1 at 3.22 and 2 at 3.52 Å) and 10 Lu (2 at 3.62, 4 at 3.82 and 4 at 3.83 Å). In has 9 Lu at 3.10 to 3.52 Å and 2 In at 3.64 Å.", "Formation energy: −0.334 eV per atom, from hcp Lu (space group P6_3/mmc) and tetragonal In (space group I4/mmm).", "Magnetism: no moments. No lower state came from starting with parallel or opposed spins.", "Band gap (PBE): none, so it is a metal. The density of states at the Fermi level, averaged over about 0.1 eV, is 1.16 per eV per atom."]}, "run_times": {"this_calculation": ["PBE single point, 12 runs (16 atoms): from 10 s (96 k-points, light settings) to 1.7 min (96 k-points, spin-polarised, light settings) on 4 vCPUs, summing to 8.9 min.", "PBE single point, 4 runs (spin-polarised, light settings): from 23 s (16 atoms, 96 k-points) to 84 s (32 atoms, 48 k-points) on 16 vCPUs, summing to 2.9 min.", "PBE relaxation (16 atoms, 150 k-points, 5 steps): 22 s on 16 vCPUs (Intel Xeon).", "PBE single point with band energies (16 atoms, 150 k-points, bands at 78 k-points): 20 s on 16 vCPUs (Intel Xeon).", "Together these used 93 vCPU-minutes."]}}